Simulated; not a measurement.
{"formula": "Ni5GeS2", "space_group": "I4/mmm", "property": "relaxed structure and formation energy", "method": {"name": "r²SCAN+rVV10", "program": "dft", "known_error": "On layered crystals in our tests, it missed measured formation enthalpies by 0.08 eV per atom and volumes by 1.9% on average. Its competing phases and elements may have used any of our builds. Put on one zero, their energies agreed within 0.13 meV per atom in nine of ten, but about one magnetic run in fifty ended in another state."}, "notes": ["A learned potential took the relaxation's first steps, and DFT finished it. No distortion of lower symmetry was looked for, except any that an order of spins or orbitals brings, so the crystal may be unstable against one.", "The hull is built from a list of measured and predicted phases of these elements, in the same method. Most of those were relaxed by a learned potential and then loosely by DFT, which in a few left the potential's cell as it was.", "In our tests the cohesive energies of 22 transition metals missed by 0.4 eV per atom on average, and a compound carries its elements' errors in proportion.", "The states at the Fermi level are averaged over about 0.1 eV.", "A label such as Ni1 counts that element's sites, in the structure's order.", "Our list of phases has no other structure of this formula, so none was compared."], "caution": "Some of these results are doubtful; see the notes after them.", "structure": {"cell": {"a": 3.536, "c": 17.127}, "sites": [["Ni", "2a", 0, 0, 0], ["Ni", "8g", 0, 0.5, 0.1032], ["Ge", "2b", 0, 0, 0.5], ["S", "4e", 0, 0, 0.1785]], "relaxed_in": "r²SCAN+rVV10", "before_relaxation": {"source": "a guess, made by putting other elements into another crystal's structure, and relaxing or resizing it with learned potentials", "space_group": "I4/mmm", "cell": {"a": 3.568, "c": 17.8}, "sites": [["Ni", "2a", 0, 0, 0], ["Ni", "8g", 0, 0.5, 0.0987], ["Ge", "2b", 0, 0, 0.5], ["S", "4e", 0, 0, 0.1705]]}}, "values": {"formation_energy_eV_per_atom": -0.382, "energy_above_hull_meV_per_atom": 3, "cohesive_energy_eV_per_atom": 4.73, "band_gap_eV": 0.0, "states_at_fermi_level_per_eV_per_atom": 0.4, "unenhanced_sommerfeld_coefficient_mJ_per_K2_per_mol_of_atoms": 0.94, "density_g_per_cm3": 6.67, "volume_Å3_per_atom": 13.38, "magnetic_order": "antiferromagnetic", "kind_of_order_is_decided_in_this_method": false, "net_moment_μB_per_formula_unit": 0.0, "dimensions_of_bonding": 2, "is_polar": false, "nearest_neighbours_Å": {"Ni–S": 2.19, "Ni–Ge": 2.5, "Ni–Ni": 2.5}, "neighbours": {"Ni1": "8 Ni at 2.50 Å and 4 Ge at 2.50 Å [cuboctahedron]", "Ni2": "2 S at 2.19 Å (108° apart), 6 Ni at 2.50 Å and 2 Ge at 2.50 Å", "Ge": "12 Ni at 2.50 Å [cuboctahedron]", "S": "4 Ni at 2.19 Å"}, "shortest_distances_of_other_pairs_Å": {"Ge–Ge": 3.54}, "lowest_mixture_of_other_formulas": [{"formula": "Ni3Ge", "space_group": "Pm-3m", "share_of_atoms": 0.5, "formation_energy_eV_per_atom": -0.264, "structure_is_from": "the Materials Project"}, {"formula": "NiS", "space_group": "P6_3/mmc", "share_of_atoms": 0.5, "formation_energy_eV_per_atom": -0.506}], "energy_above_that_mixture_meV_per_atom": 3}, "notes_on_the_results": {"notes": ["The strongest bonds, judged by their lengths, form layers, and the shortest contact between those is S–S at 3.50 Å.", "The formation energy is relative to ferromagnetic fcc Ni, diamond Ge and orthorhombic S₈.", "The magnetic order is undecided, since the lowest states are too close to rank with confidence. DFT often gives a metal weak moments that the real one lacks, so this one's may not be real."]}, "run_times": {"relaxation_and_ground_state": ["The learned potential PET-OMat, first guess at the structure, which DFT may not use (8 atoms): 9 s on 4 vCPUs (AMD EPYC).", "r²SCAN+rVV10 single point, 7 runs (8 atoms): from 7 s (288 k-points, light settings) to 31 s (288 k-points, spin-polarised, light settings) on 4 vCPUs (AMD EPYC), summing to 2.2 min.", "r²SCAN+rVV10 single point, 8 runs (16 atoms, 144 k-points, spin-polarised, light settings): 9 to 34 s each on 16 vCPUs, summing to 2.2 min.", "r²SCAN+rVV10 relaxation, 4 runs (8 atoms, spin-polarised): from 17 s (512 k-points, 7 steps) to 30 s (800 k-points, 6 steps) on 16 vCPUs (AMD EPYC), summing to 86 s.", "r²SCAN+rVV10 single point with band energies (8 atoms, 800 k-points, bands at 198 k-points, spin-polarised): 26 s on 16 vCPUs (AMD EPYC).", "Together these used 75 vCPU-minutes."]}}